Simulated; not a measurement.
{"formula": "HfNBr", "space_group": "R-3m", "property": "band gap", "method": {"name": "HSE06, without phonons or spin–orbit coupling, but for the values that name the coupling", "program": "dft", "known_error": "In our tests on 150 semiconductors to which it gave 1 to 4 eV, HSE06 missed the measured gap by 0.3 eV on average, and was up to about 1 eV too narrow in ionic ones."}, "notes": ["HSE06's band edges were sought on its k-mesh, at points where the ground state's bands lie at or near their edges, and where its own levels pointed to a narrower gap. So a place that symmetry doesn't fix is usually taken from those bands, and is only rough.", "The change that spin–orbit coupling makes to the gap is from HSE06 made self-consistent with it.", "Coordinates of k are in the reciprocal axes of the conventional cell."], "structure": {"cell": {"a": 3.603, "c": 29.341}, "sites": [["Hf", "6c", 0, 0, 0.2107], ["N", "6c", 0, 0, 0.1373], ["Br", "6c", 0, 0, 0.3887]], "relaxed_in": "r²SCAN+rVV10", "starting_structure": "a calculated one from the Materials Project"}, "values": {"band_gap_eV": 2.79, "gap_type": "indirect", "valence_top_at": "Γ", "conduction_bottom_at": "near k = (0.34, 0.33, 0.5)", "least_direct_gap_eV": 3.49, "least_direct_gap_at": "near k = (0.34, 0.33, 0.5)", "band_gap_with_spin_orbit_eV": 2.76, "least_direct_gap_with_spin_orbit_eV": 3.47}, "ground_state": {"method": "r²SCAN+rVV10", "program": "dft", "energy_above_hull_meV_per_atom": 0, "band_gap_eV": 2.11, "band_gap_with_spin_orbit_eV": 2.08, "magnetic_order": "none"}, "run_times": {"this_property": ["HSE06 single point with band energies, 2 runs (6 atoms): 8 s (49 k-points, bands at 1 k-point) and 13 s (100 k-points, bands at 2 k-points) on 16 vCPUs (AMD EPYC).", "HSE06+SOC single point with band energies (6 atoms, 49 k-points, bands at 1 k-point): 47 s on 16 vCPUs (AMD EPYC).", "Together these used 18 vCPU-minutes."]}}